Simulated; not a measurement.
{"material": "Hf0.5Zr0.5O2 with Gd on 6.25% of the cation sites and compensating vacancies on 1.56% of the O sites, stress-free", "series": ["Hf0.5Zr0.5O2 with 2 X on cation sites and 1 anion vacancy, in a cell of 32 formula units, stress-free: the element X changes", "Fluorite oxides with 2 Gd on cation sites and 1 anion vacancy, in a cell of 32 formula units, stress-free: the host changes", "Hf0.5Zr0.5O2 with 2n Gd on cation sites and n anion vacancies, in a cell of 32 formula units, stress-free: the number n changes"], "method": "Plane-wave PAW DFT in our DFT code, with static nuclei, in a neutral periodic cell of 32 formula units, Hf15Zr15Gd2O63. Structures were searched with the learned potential PET-MAD, which also proposed the steps, and relaxed on r²SCAN+rVV10's forces at the k-point (¼, ¼, ¼). Values in r²SCAN, PBEsol and LDA are each relaxed again in that functional, on its own lattice, and HSE06's are single points on the r²SCAN+rVV10 structures. Energies, gaps and charges are taken on four k-points that include Γ, after a search for lower electronic states, which also tries spin in the main method, and in the others if the gap is narrow. A gap is between the last filled and the first empty level there, a defect's included. The smooth cutoff is centred at 570 eV, or 510 eV in HSE06. The cell's edges are free and its angles held, but for the monoclinic phase's own. The polar phase's long axis is a, its polar and spacer layers alternate along b, and its polar axis is c. Space groups are those of the pure oxides. Each phase was tested for a plateau by relaxing its atoms further, towards 0.001 eV/Å, and then its cell if they moved, and any fall of over 0.5 meV per formula unit was kept. The cations are in one fixed quasi-random arrangement. The 4f shell of Gd is held in the core. Coordinations are Hoppe's effective ones, with their weighted bond lengths. PET-MAD tried each compensating vacancy or guest anion on each site in turn, separately in each stress-free phase. The search for the tetragonal phase leans against forms in which Hf and Zr lose their eighth bond, and of two searches for a sevenfold phase, one that keeps it whole is preferred to one that half collapses. Two cells' levels are lined up by the mean electrostatic potential at their O atoms. There is no vibrational, surface or interface energy.", "known_errors": ["The checks against measurements give mean differences, for r²SCAN+rVV10 unless another method is named. Our marks were set beforehand. A value's is in brackets, and changes between compositions or stresses have to be within 50% of their size, with 80% going the right way.", "The polar phase's lattice constants, against measured ones of HfO2 with Ce, Y or Zr and of ZrO2: 0.6% off on 16 values (mark 1%). This met our marks.", "The HSE06 gap, against a film of Hf0.5Zr0.5O2: 6% too high on 1 value (mark 10%). This met our marks.", "The tetragonal phase's energy over the monoclinic's at 0 K, against the heats of that change in hot HfO2 and ZrO2: 28% too high on 2 values (mark 30%); the change is 98% off. This missed our marks.", "Whether the dopants with which one lab found a high remanent polarisation (Y, La, Sr, Ba, Nd, Sm and Er) favour polar over monoclinic HfO2, at 6.25%, more than those with a low one (Al, Ga, In, Mg, Co and Ni): 42 of 42 pairs go the right way. This met our marks. The order within either group wasn't tested.", "Which way HfO2's phases move with more Y, Sr, Ba, Mg or Ce, against experiment: 5 of 6 go the right way. This met our marks. The wrong one is Mg's.", "Other dopants weren't checked, nor the effects of vacancies or strain.", "VASP's r²SCAN+rVV10 differs by 6% on 23 energies (of 36 meV per formula unit on average).", "In undoped crystals, on 33 energies (of 47 meV per formula unit on average), the differences from the RPA are 6% for r²SCAN+rVV10, 33% for r²SCAN, 13% for PBEsol, 35% for LDA and 50% for HSE06.", "A doped cell's stress-free phases are searched twice, the second time harder. So a lower form may remain.", "Another quasi-random arrangement of the dopants changed 84 energies between phases by 24% on average, and 28 meV per formula unit at most."], "energy_over_the_polar_phase_meV_per_formula_unit": {"monoclinic (P2₁/c)": {"r²SCAN+rVV10": -24.8, "r²SCAN": -43.0, "PBEsol": -43.5, "LDA": -29.6, "HSE06": -56.0, "methods_agree_on_the_sign": "yes"}, "antipolar orthorhombic (Pbca)": {"r²SCAN+rVV10": -12.3, "r²SCAN": -8.7, "PBEsol": -9.6, "LDA": -11.5, "HSE06": -6.0, "methods_agree_on_the_sign": "yes"}, "tetragonal (P4₂/nmc)": {"r²SCAN+rVV10": 15.6, "r²SCAN": 18.5, "PBEsol": 14.7, "LDA": -0.8, "HSE06": 18.6, "methods_agree_on_the_sign": "too close to tell"}}, "lowest_of_these": {"r²SCAN+rVV10": "monoclinic", "r²SCAN": "monoclinic", "PBEsol": "monoclinic", "LDA": "monoclinic", "HSE06": "monoclinic"}, "r²SCAN+rVV10_over_the_polar_phase_in_two_other_quasi_random_arrangements_searched_once_meV_per_formula_unit": [{"monoclinic": -28.7, "antipolar": -17.5, "tetragonal": 15.2}, {"monoclinic": -27.2, "antipolar": -12.2, "tetragonal": 14.9}], "changes": {"from": "Hf0.5Zr0.5O2, stress-free", "the monoclinic (P2₁/c) phase's energy over the polar phase's, in meV per formula unit": {"r²SCAN+rVV10": 14.1, "r²SCAN": 12.7, "PBEsol": 12.9, "LDA": 14.6, "HSE06": 9.6, "methods_agree_on_the_sign": "yes"}, "the antipolar orthorhombic (Pbca) phase's energy over the polar phase's, in meV per formula unit": {"r²SCAN+rVV10": 4.5, "r²SCAN": 4.3, "PBEsol": 4.4, "LDA": 4.4, "HSE06": 4.5, "methods_agree_on_the_sign": "yes"}, "the tetragonal (P4₂/nmc) phase's energy over the polar phase's, in meV per formula unit": {"r²SCAN+rVV10": -38.3, "r²SCAN": -37.9, "PBEsol": -35.8, "LDA": -40.0, "HSE06": -35.6, "methods_agree_on_the_sign": "yes"}, "the polar phase's gap, in eV": {"r²SCAN+rVV10": -0.81, "r²SCAN": -0.74, "PBEsol": -0.66, "LDA": -0.72, "HSE06": -0.85, "methods_agree_on_the_sign": "yes"}, "the polar phase's last filled and first empty levels, in eV": {"HSE06": [-0.01, -0.85]}}, "phases": {"polar orthorhombic (Pca2₁)": {"search": "PET-MAD relaxed 91 starts, of which 91 kept this phase, and r²SCAN+rVV10 refined 18.", "r²SCAN+rVV10": {"a_b_c_A": [5.269, 5.058, 5.094], "volume_per_cation_site_A3": 33.94, "by_element": {"Gd": {"coordination": 6.4, "bond_A": 2.294, "bader_charge_e": 2.2}, "Hf": {"coordination": 6.7, "bond_A": 2.132, "bader_charge_e": 2.73}, "Zr": {"coordination": 6.6, "bond_A": 2.142, "bader_charge_e": 2.69}, "O": {"coordination": 3.4, "bond_A": 2.141, "bader_charge_e": -1.36}}, "mean_anion_shifts_from_fluorite_A": {"tetragonal_along_a": 0.347, "polar_along_c": 0.274, "antipolar_along_c": 0.271}, "rms_shift_from_the_pure_phase_A": 0.1}, "r²SCAN": {"a_b_c_A": [5.284, 5.07, 5.11]}, "PBEsol": {"a_b_c_A": [5.259, 5.053, 5.088]}, "LDA": {"a_b_c_A": [5.213, 5.015, 5.045]}, "gap_eV": {"r²SCAN+rVV10": 3.77, "r²SCAN": 3.84, "PBEsol": 3.37, "LDA": 3.33, "HSE06": 4.87}, "lowest_sites_found": [{"what": "anion vacancy", "bonded_sites": ["Gd", "Hf", "Zr"], "nearest_dopant_A": 2.0}]}, "monoclinic (P2₁/c)": {"search": "PET-MAD relaxed 91 starts, of which 91 kept this phase, and r²SCAN+rVV10 refined 17.", "r²SCAN+rVV10": {"a_b_c_A": [5.316, 5.154, 5.212], "angles_deg": [90.0, 90.0, 99.2], "volume_per_cation_site_A3": 35.24, "by_element": {"Gd": {"coordination": 6.8, "bond_A": 2.294, "bader_charge_e": 2.2}, "Hf": {"coordination": 6.6, "bond_A": 2.124, "bader_charge_e": 2.72}, "Zr": {"coordination": 6.6, "bond_A": 2.138, "bader_charge_e": 2.68}, "O": {"coordination": 3.4, "bond_A": 2.138, "bader_charge_e": -1.35}}}, "r²SCAN": {"a_b_c_A": [5.344, 5.173, 5.213], "angles_deg": [90.0, 90.0, 99.3]}, "PBEsol": {"a_b_c_A": [5.315, 5.152, 5.203], "angles_deg": [90.0, 90.0, 99.5]}, "LDA": {"a_b_c_A": [5.262, 5.107, 5.168], "angles_deg": [90.0, 90.0, 99.4]}, "gap_eV": {"r²SCAN+rVV10": 4.2, "r²SCAN": 4.25, "PBEsol": 3.73, "LDA": 3.69, "HSE06": 5.31}, "last_filled_and_first_empty_levels'_shifts_from_the_polar_phase_eV": {"HSE06": [0.05, 0.49]}, "lowest_sites_found": [{"what": "anion vacancy", "bonded_sites": ["Hf", "Hf", "Zr"], "nearest_dopant_A": 3.6}]}, "antipolar orthorhombic (Pbca)": {"search": "PET-MAD relaxed 91 starts, of which 91 kept this phase, and r²SCAN+rVV10 refined 18.", "r²SCAN+rVV10": {"a_b_c_A": [5.258, 5.032, 5.097], "volume_per_cation_site_A3": 33.71, "by_element": {"Gd": {"coordination": 6.4, "bond_A": 2.291, "bader_charge_e": 2.19}, "Hf": {"coordination": 6.8, "bond_A": 2.133, "bader_charge_e": 2.73}, "Zr": {"coordination": 6.7, "bond_A": 2.146, "bader_charge_e": 2.69}, "O": {"coordination": 3.4, "bond_A": 2.143, "bader_charge_e": -1.36}}}, "r²SCAN": {"a_b_c_A": [5.268, 5.046, 5.112]}, "PBEsol": {"a_b_c_A": [5.25, 5.027, 5.09]}, "LDA": {"a_b_c_A": [5.209, 4.987, 5.047]}, "gap_eV": {"r²SCAN+rVV10": 3.92, "r²SCAN": 4.0, "PBEsol": 3.51, "LDA": 3.47, "HSE06": 5.02}, "last_filled_and_first_empty_levels'_shifts_from_the_polar_phase_eV": {"HSE06": [-0.09, 0.06]}, "lowest_sites_found": [{"what": "anion vacancy", "bonded_sites": ["Gd", "Hf", "Zr"], "nearest_dopant_A": 2.0}]}, "tetragonal (P4₂/nmc)": {"search": "PET-MAD relaxed 91 starts, of which 91 kept this phase, and r²SCAN+rVV10 refined 18.", "r²SCAN+rVV10": {"a_b_c_A": [5.102, 5.093, 5.174], "volume_per_cation_site_A3": 33.61, "by_element": {"Gd": {"coordination": 7.8, "bond_A": 2.352, "bader_charge_e": 2.22}, "Hf": {"coordination": 6.4, "bond_A": 2.124, "bader_charge_e": 2.73}, "Zr": {"coordination": 6.9, "bond_A": 2.163, "bader_charge_e": 2.7}, "O": {"coordination": 3.4, "bond_A": 2.154, "bader_charge_e": -1.36}}, "rms_shift_from_the_pure_phase_A": 0.18, "share_of_Hf_and_Zr_with_eight_bonds_of_those_that_vacancies_allow": 0.84}, "r²SCAN": {"a_b_c_A": [5.112, 5.116, 5.199]}, "PBEsol": {"a_b_c_A": [5.094, 5.086, 5.159]}, "LDA": {"a_b_c_A": [5.056, 5.04, 5.087]}, "gap_eV": {"r²SCAN+rVV10": 4.59, "r²SCAN": 4.52, "PBEsol": 4.07, "LDA": 4.03, "HSE06": 5.75}, "last_filled_and_first_empty_levels'_shifts_from_the_polar_phase_eV": {"HSE06": [-0.06, 0.82]}, "lowest_sites_found": [{"what": "anion vacancy", "bonded_sites": ["Hf", "Hf", "Hf", "Zr"], "nearest_dopant_A": 4.3}]}, "non-polar orthorhombic (Pbcn)": {"search": "PET-MAD relaxed 91 starts, of which 87 kept this phase, and r²SCAN+rVV10 refined 18.", "not_found": "In r²SCAN+rVV10 it relaxed to a structure nearer to the polar phase. It ended 0.10 Å rms from the pure polar phase, with 0 atoms over 0.7 Å from its sites, and 6% of the way to another variant of it. That end lies at +0.3 meV per formula unit from the polar phase."}}, "r²SCAN+rVV10_structure_of_the_polar_phase": {"cell_A": [[10.537, 0.0, 0.0], [0.0, 10.116, 0.0], [0.0, 0.0, 10.189]], "fractional_positions": {"Gd": "0.0106 0.0043 0.0030; 0.2378 0.5086 0.2555", "Hf": "0.0155 0.0098 0.4990; 0.9806 0.2417 0.7503; 0.0155 0.5097 0.5033; 0.9852 0.7411 0.2506; 0.2642 0.2404 0.5033; 0.2660 0.7442 0.5016; 0.5018 0.2370 0.2594; 0.4855 0.2416 0.7516; 0.5143 0.5102 0.9961; 0.5133 0.5122 0.4961; 0.4847 0.7447 0.2486; 0.7334 0.0090 0.7516; 0.7643 0.2437 0.0004; 0.7670 0.2419 0.5027; 0.7665 0.7381 0.9962", "Zr": "0.9820 0.2452 0.2523; 0.0137 0.5096 0.9998; 0.9826 0.7398 0.7488; 0.2352 0.0124 0.2545; 0.2325 0.0056 0.7444; 0.2602 0.2326 0.9820; 0.2341 0.5084 0.7494; 0.2655 0.7418 0.9981; 0.5161 0.0080 0.0026; 0.5164 0.0066 0.5026; 0.4849 0.7412 0.7495; 0.7404 0.0074 0.2498; 0.7325 0.5121 0.2497; 0.7317 0.5075 0.7473; 0.7662 0.7434 0.4999", "O": "0.1438 0.1549 0.1296; 0.1165 0.1486 0.3772; 0.1306 0.1452 0.6226; 0.1208 0.1503 0.8662; 0.0618 0.4080 0.1782; 0.1752 0.4065 0.4473; 0.0621 0.4126 0.6883; 0.1886 0.4134 0.9430; 0.1269 0.6567 0.1225; 0.1153 0.6480 0.3792; 0.1348 0.6441 0.6244; 0.1159 0.6399 0.8726; 0.0708 0.9133 0.2026; 0.1879 0.9170 0.4397; 0.0641 0.9098 0.6782; 0.1904 0.9053 0.9199; 0.3863 0.1412 0.1264; 0.3715 0.1121 0.3757; 0.3852 0.1094 0.6244; 0.3683 0.1001 0.8723; 0.4151 0.3556 0.4046; 0.3148 0.3367 0.6819; 0.4285 0.3430 0.9269; 0.3886 0.6127 0.1214; 0.3729 0.6202 0.3804; 0.3822 0.6039 0.6249; 0.3670 0.6063 0.8736; 0.3231 0.8521 0.1733; 0.4326 0.8472 0.4260; 0.3194 0.8398 0.6765; 0.4384 0.8398 0.9291; 0.6376 0.1446 0.1286; 0.6212 0.1436 0.3810; 0.6353 0.1455 0.6293; 0.6127 0.1446 0.8788; 0.5488 0.4092 0.1742; 0.6723 0.4038 0.4241; 0.5624 0.4069 0.6722; 0.6781 0.4079 0.9269; 0.6332 0.6447 0.1244; 0.6154 0.6458 0.3741; 0.6310 0.6424 0.6223; 0.6171 0.6444 0.8739; 0.5681 0.9143 0.1830; 0.6842 0.9097 0.4295; 0.5667 0.9104 0.6806; 0.6840 0.9114 0.9317; 0.8786 0.1175 0.1324; 0.8669 0.1068 0.3799; 0.8835 0.1054 0.6255; 0.8577 0.1138 0.8711; 0.8092 0.3466 0.1781; 0.9266 0.3450 0.4312; 0.8152 0.3407 0.6780; 0.9333 0.3383 0.9312; 0.8812 0.6080 0.1242; 0.8657 0.6065 0.3737; 0.8817 0.6054 0.6240; 0.8629 0.5973 0.8735; 0.8226 0.8445 0.1718; 0.9331 0.8411 0.4305; 0.8137 0.8409 0.6794; 0.9281 0.8251 0.9225"}}, "notes_on_the_results": {"doubts": ["Of the Hf and Zr that could have eight bonds in the tetragonal cell, fewer keep them in r²SCAN (53%) than in r²SCAN+rVV10 (84%). So that cell has distorted there, and part of the difference between the functionals is one of structure."]}, "run_times": ["one phase's search with PET-MAD, and its r²SCAN+rVV10 relaxations in our DFT code, 3 runs (95 atoms): 1,037 to 1,419 s each on 4 vCPUs (AMD EPYC).", "one phase's search with PET-MAD, and its r²SCAN+rVV10 relaxations in our DFT code, 17 runs (95 atoms): 774 to 3,901 s each on 8 vCPUs (AMD EPYC).", "tighter r²SCAN+rVV10 relaxations of the phases in our DFT code, 12 runs (95 atoms): 48 to 271 s each on 8 vCPUs (AMD EPYC, Intel Xeon).", "r²SCAN+rVV10 single points in our DFT code, with a search for lower electronic states and Bader charges (95 atoms): 1,358 s on 16 vCPUs (Intel Xeon).", "the phases, bands and saddle relaxed again in r²SCAN, in our DFT code, with steps from PET-MAD (95 atoms): 2,403 s on 8 vCPUs (AMD EPYC).", "tighter r²SCAN relaxations of the phases in our DFT code (95 atoms): 645 s on 8 vCPUs (Intel Xeon).", "r²SCAN single points in our DFT code, with a search for lower electronic states (95 atoms): 326 s on 16 vCPUs (AMD EPYC).", "the phases, bands and saddle relaxed again in PBEsol, in our DFT code, with steps from PET-MAD (95 atoms): 1,527 s on 8 vCPUs (AMD EPYC).", "tighter PBEsol relaxations of the phases in our DFT code (95 atoms): 376 s on 8 vCPUs (Intel Xeon).", "PBEsol single points in our DFT code, with a search for lower electronic states (95 atoms): 270 s on 16 vCPUs (AMD EPYC).", "the phases, bands and saddle relaxed again in LDA, in our DFT code, with steps from PET-MAD (95 atoms): 2,057 s on 8 vCPUs (AMD EPYC).", "tighter LDA relaxations of the phases in our DFT code (95 atoms): 185 s on 8 vCPUs (AMD EPYC).", "LDA single points in our DFT code, with a search for lower electronic states (95 atoms): 241 s on 16 vCPUs (AMD EPYC).", "HSE06 single points in our DFT code, with a search for lower electronic states (95 atoms): 80 s on one H200.", "r²SCAN+rVV10 single points in our DFT code, with a search for lower electronic states, 2 runs (95 atoms): 129 to 130 s each on 16 vCPUs (AMD EPYC)."]}